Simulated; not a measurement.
{"material": "amorphous SiO₂/largely crystalline HfO₂ with an oxide layer of 50% Po and 50% Zr", "family": "dipole layers between amorphous silica and largely crystalline hafnia", "design": {"dopant": "Zr", "codopant": "Po", "share": 50}, "added_cations_1e14_per_cm2": {"Po": 3.63, "Zr": 3.63}, "method": "Learned potentials made this structure. NEP89 quenched the two films, and PET-MAD relaxed them, and then, with every mass set to 25 u, melted the middle of the stack at 5000 K, held it at 3200 K for 4.5 ps, cooled it to 1400 K in 9 ps and then to 100 K, and relaxed it. r²SCAN at 500 eV (PAW, Γ point, dipole correction) then relaxed it for up to 12 steps, towards 0.12 eV/Å. Atoms tagged 0 stayed where the potentials put them, and those tagged 2 moved as one body. The undoped stacks' and crystalline oxides' values were calculated beforehand in the DFT code, with the same PAW files. A threshold shift is the vacuum step of a blank, which is the same stack with a layer of HfO₂, less this stack's.", "check_against_measurements": "This method missed its check: for six elements, differences between mean shifts were 0.32 V off, where 0.25 was allowed and predicting no change gives 0.44. That supports a large change's direction, and not its size. The other quantities are unchecked. No measured shift was compared for Po. No measured shift was compared for Zr.", "limits": "There is no silicon channel, gate metal or fixed charge, and the layer was put at the interface by hand. The potentials have no explicit long-range electrostatics. PET-MAD's energies favour large dipoles more than r²SCAN's do, so it probably exaggerates differences between layers. The slab's free faces can set its gap. The melt's height is fixed by an assumed volume for each oxide, which the added thickness mostly repeats.", "note": "This is one small glass. Its step scatters from glass to glass by 0.6 to 1.2 V, depending on the layer, so only the mean of many is a prediction. A state's shares are as the DFT code divides it among the atoms, and another division would give other shares.", "zero_of_the_shifts": "The blank only adds HfO₂ to HfO₂, which should shift nothing, yet its vacuum step lies 0.26 ± 0.05 V from that of the stack with no layer, for an unknown cause. So the zero of these shifts is unsure by about that much, and those from the blank were mostly more negative than the measured ones.", "threshold_shift_of_all_cells_V": {"mean": -0.656, "standard_error": 0.065, "cells": 125, "mean_from_the_stack_with_no_layer": -0.385}, "r2SCAN": {"vacuum_step_hafnia_less_silica_eV": 0.94, "slab_gap_eV": 1.924, "highest_filled_state_shares": {"O": 0.95, "Si": 0.0, "Hf": 0.05, "Po": 0.0, "Zr": 0.0}, "lowest_empty_state_shares": {"O": 0.5, "Si": 0.05, "Hf": 0.0, "Po": 0.44, "Zr": 0.01}, "threshold_shift_V": -2.616, "largest_force_left_eV_per_angstrom": 0.27, "dopants": {"Po": {"effective_coordination_number": 2.95, "oxygen_bond_angstrom": 2.037, "share_of_its_oxygens_on_Si": 0.36, "share_of_its_oxygens_on_Hf": 0.27}, "Zr": {"effective_coordination_number": 5.06, "oxygen_bond_angstrom": 2.083, "share_of_its_oxygens_on_Si": 0.43, "share_of_its_oxygens_on_Hf": 0.48}}, "Si_O_Si_bridges": 37, "oxygens_on_one_Si": 22, "O_O_bonds": 0}, "structure_from_the_learned_potentials": {"cell_angstrom": [10.5, 10.5, 30.0], "elements": "O O O O Si O O Si Si Si O O Si O O O O Si Si O O O O O Si Si O Si O O O O O Si Si Si O Si Si Si Si O O O O O O Si O O O O O O O O O O Si Si Si O O Si O O Si O O O Si O O O Hf O O Hf O O O Hf O O Hf O Hf Hf O O O O Hf Hf Hf O O O Hf Hf O O O O O O O Hf Hf Hf Hf O O Hf Hf O O O O Hf O O Hf Hf O Hf O Hf O O O Hf O O O O O O Hf O O O O O O O O Po O Po O O Zr O O O Po O O O O O Zr Zr Zr O Po O", "tags": "010010111110011101101110100110101000000001110010011010100001000001101110212112121222212221121112211222222211111112221111121121121212121222221211111111111111111111111111", "positions_angstrom": [[6.782, 2.084, 7.724], [9.305, 8.422, 10.789], [2.41, 1.189, 8.522], [6.141, 0.869, 5.485], [4.031, 8.321, 17.465], [6.708, 7.78, 6.753], [3.864, 3.968, 14.093], [10.271, 0.788, 11.815], [0.086, 5.357, 10.028], [6.421, 7.587, 12.237], [9.206, 9.414, 20.786], [4.824, 8.987, 5.606], [7.979, 6.825, 7.171], [5.809, 9.457, 20.238], [4.429, 5.916, 10.473], [0.07, 3.908, 10.777], [10.348, 5.186, 8.406], [2.385, 0.511, 10.009], [8.388, 7.299, 10.076], [9.706, 1.882, 8.127], [1.215, 0.813, 11.097], [5.019, 8.432, 12.254], [9.052, 5.852, 10.472], [5.014, 4.557, 7.922], [4.808, 2.159, 10.698], [10.426, 5.354, 6.791], [1.465, 5.712, 6.339], [2.42, 3.658, 14.766], [2.179, 9.418, 9.567], [2.702, 5.34, 8.617], [1.229, 6.294, 10.674], [10.083, 3.88, 6.235], [9.726, 2.096, 12.601], [9.359, 0.531, 8.961], [7.016, 2.098, 6.112], [4.957, 0.007, 6.213], [5.346, 5.989, 5.663], [6.513, 0.741, 8.582], [1.21, 9.049, 8.245], [5.143, 7.518, 6.273], [9.977, 2.309, 6.581], [6.885, 7.304, 10.668], [9.941, 10.004, 12.716], [2.827, 7.204, 13.214], [9.336, 6.486, 6.296], [7.905, 10.429, 8.6], [3.711, 0.946, 10.8], [2.366, 6.455, 7.49], [0.948, 1.643, 6.246], [7.743, 8.358, 12.851], [6.067, 1.349, 10.004], [7.331, 5.355, 7.36], [10.25, 7.43, 13.071], [8.602, 1.874, 5.772], [4.105, 3.387, 9.892], [1.222, 7.476, 8.035], [6.362, 3.542, 5.712], [3.753, 7.246, 7.136], [2.174, 0.802, 6.926], [2.22, 0.738, 15.627], [5.979, 4.816, 6.641], [10.334, 9.829, 8.52], [5.356, 10.391, 7.81], [4.13, 4.898, 9.238], [1.809, 9.721, 6.898], [6.032, 6.226, 13.032], [9.732, 1.167, 19.325], [3.577, 0.885, 6.105], [9.255, 0.871, 10.519], [0.876, 10.377, 15.92], [9.306, 8.53, 12.427], [8.545, 7.534, 8.491], [7.657, 5.572, 22.689], [9.475, 6.851, 20.867], [2.405, 6.692, 22.985], [7.657, 9.494, 18.461], [8.206, 1.486, 18.764], [9.407, 1.44, 22.987], [5.817, 1.446, 16.493], [7.655, 8.099, 22.497], [8.961, 5.509, 14.862], [4.155, 4.108, 24.085], [4.147, 2.851, 22.502], [5.906, 8.064, 24.448], [2.405, 1.443, 22.987], [2.407, 7.046, 20.903], [5.907, 6.69, 22.98], [4.154, 9.357, 24.083], [2.408, 5.258, 24.515], [10.18, 4.759, 17.265], [2.619, 9.098, 17.815], [0.652, 8.098, 22.499], [7.5, 2.837, 20.317], [0.487, 8.682, 16.92], [4.313, 2.574, 20.334], [5.908, 5.256, 24.509], [0.653, 2.849, 22.504], [2.652, 4.005, 16.369], [6.127, 0.369, 18.711], [5.906, 1.441, 22.985], [9.406, 2.813, 24.457], [2.403, 8.065, 24.455], [5.905, 0.005, 24.512], [2.406, 0.007, 24.513], [4.155, 0.326, 22.693], [7.655, 2.848, 22.501], [0.842, 4.875, 19.542], [0.279, 6.236, 14.525], [6.122, 5.676, 19.278], [9.694, 5.861, 19.161], [1.394, 3.77, 18.077], [3.294, 10.248, 14.852], [2.317, 9.543, 20.393], [0.655, 9.354, 24.084], [7.656, 9.353, 24.082], [9.406, 0.003, 24.514], [2.48, 1.72, 20.726], [0.165, 10.298, 19.002], [1.238, 7.279, 15.831], [2.228, 0.579, 19.008], [5.869, 6.965, 20.854], [7.656, 0.324, 22.695], [0.456, 8.556, 20.476], [7.558, 8.417, 20.282], [9.405, 8.062, 24.451], [3.924, 8.239, 20.475], [3.362, 3.516, 18.766], [7.657, 4.107, 24.082], [6.043, 1.494, 20.875], [9.405, 5.256, 24.511], [5.416, 2.77, 12.046], [0.656, 4.105, 24.088], [5.31, 9.366, 17.443], [5.905, 2.816, 24.453], [5.872, 2.547, 18.692], [0.656, 0.322, 22.694], [0.658, 5.571, 22.695], [2.404, 2.815, 24.459], [9.408, 6.69, 22.982], [4.147, 8.101, 22.499], [5.759, 4.172, 20.574], [4.155, 5.574, 22.694], [4.407, 7.274, 18.7], [9.364, 1.77, 20.812], [8.753, 2.613, 15.85], [8.069, 4.523, 19.351], [7.763, 4.045, 12.866], [8.231, 4.493, 16.392], [7.663, 6.932, 18.775], [7.212, 1.513, 15.024], [9.189, 8.056, 16.295], [5.548, 4.946, 17.488], [4.234, 8.573, 14.382], [2.713, 1.366, 17.068], [4.195, 0.767, 19.161], [1.272, 4.596, 14.146], [3.041, 7.351, 11.254], [2.022, 2.069, 14.666], [3.961, 7.557, 16.051], [6.105, 8.802, 14.918], [8.154, 0.025, 15.964], [0.456, 2.114, 18.652], [5.697, 4.299, 13.364], [4.697, 3.233, 17.123], [7.376, 8.821, 16.526], [6.34, 3.679, 15.203], [8.629, 3.287, 11.288], [0.206, 7.598, 18.681]]}, "structure_after_r2SCAN": {"cell_angstrom": [10.5, 10.5, 30.0], "elements": "O O O O Si O O Si Si Si O O Si O O O O Si Si O O O O O Si Si O Si O O O O O Si Si Si O Si Si Si Si O O O O O O Si O O O O O O O O O O Si Si Si O O Si O O Si O O O Si O O O Hf O O Hf O O O Hf O O Hf O Hf Hf O O O O Hf Hf Hf O O O Hf Hf O O O O O O O Hf Hf Hf Hf O O Hf Hf O O O O Hf O O Hf Hf O Hf O Hf O O O Hf O O O O O O Hf O O O O O O O O Po O Po O O Zr O O O Po O O O O O Zr Zr Zr O Po O", "tags": "010010111110011101101110100110101000000001110010011010100001000001101110212112121222212221121112211222222211111112221111121121121212121222221211111111111111111111111111", "positions_angstrom": [[6.782, 2.084, 7.724], [9.384, 8.401, 10.804], [2.41, 1.189, 8.522], [6.141, 0.869, 5.485], [4.101, 8.49, 17.213], [6.708, 7.78, 6.753], [3.542, 4.424, 13.493], [10.251, 0.823, 11.814], [0.076, 5.372, 10.042], [6.408, 7.745, 12.142], [9.248, 9.688, 20.537], [4.824, 8.987, 5.606], [7.979, 6.825, 7.171], [5.889, 9.71, 19.997], [4.473, 5.902, 10.455], [0.036, 3.921, 10.771], [10.348, 5.186, 8.406], [2.372, 0.536, 10.019], [8.422, 7.326, 10.081], [9.706, 1.882, 8.127], [1.192, 0.879, 11.069], [5.066, 8.67, 12.048], [9.043, 5.867, 10.447], [5.014, 4.557, 7.922], [4.805, 2.164, 10.718], [10.426, 5.354, 6.791], [1.465, 5.712, 6.339], [2.274, 4.003, 14.44], [2.165, 9.434, 9.575], [2.702, 5.34, 8.617], [1.233, 6.324, 10.635], [10.083, 3.88, 6.235], [9.653, 2.121, 12.581], [9.359, 0.531, 8.961], [7.016, 2.098, 6.112], [4.957, 0.007, 6.213], [5.346, 5.989, 5.663], [6.513, 0.741, 8.582], [1.21, 9.049, 8.245], [5.143, 7.518, 6.273], [9.977, 2.309, 6.581], [6.906, 7.368, 10.609], [10.01, 10.013, 12.7], [2.874, 7.474, 13.078], [9.336, 6.486, 6.296], [7.905, 10.429, 8.6], [3.704, 0.948, 10.799], [2.366, 6.455, 7.49], [0.948, 1.643, 6.246], [7.707, 8.555, 12.74], [6.054, 1.351, 9.995], [7.331, 5.355, 7.36], [10.049, 7.405, 13.221], [8.602, 1.874, 5.772], [4.105, 3.376, 9.873], [1.222, 7.476, 8.035], [6.362, 3.542, 5.712], [3.753, 7.246, 7.136], [2.174, 0.802, 6.926], [2.326, 1.034, 15.293], [5.979, 4.816, 6.641], [10.334, 9.829, 8.52], [5.356, 10.391, 7.81], [4.13, 4.898, 9.238], [1.809, 9.721, 6.898], [5.93, 6.468, 13.007], [9.809, 1.534, 19.007], [3.577, 0.885, 6.105], [9.243, 0.846, 10.513], [1.038, 10.605, 15.611], [9.306, 8.558, 12.448], [8.545, 7.534, 8.491], [7.695, 5.81, 22.388], [9.41, 7.11, 20.488], [2.443, 6.93, 22.684], [7.795, 9.796, 18.221], [8.292, 1.856, 18.415], [9.445, 1.678, 22.686], [5.925, 1.446, 16.367], [7.693, 8.337, 22.196], [8.262, 5.713, 14.954], [4.193, 4.346, 23.784], [4.185, 3.089, 22.201], [5.944, 8.302, 24.147], [2.443, 1.681, 22.686], [2.444, 7.334, 20.593], [5.945, 6.928, 22.679], [4.192, 9.595, 23.782], [2.446, 5.496, 24.214], [10.064, 5.024, 16.808], [2.691, 9.296, 17.493], [0.69, 8.336, 22.198], [7.551, 3.155, 20.039], [0.677, 8.896, 16.622], [4.363, 2.856, 20.059], [5.946, 5.494, 24.208], [0.691, 3.087, 22.203], [2.742, 4.273, 16.012], [6.201, 0.63, 18.485], [5.944, 1.679, 22.684], [9.444, 3.051, 24.156], [2.441, 8.303, 24.154], [5.943, 0.243, 24.211], [2.444, 0.245, 24.212], [4.193, 0.564, 22.392], [7.693, 3.086, 22.2], [0.826, 5.285, 19.088], [-0.203, 6.334, 14.893], [6.094, 5.939, 18.95], [9.661, 6.239, 18.726], [1.465, 4.121, 17.729], [3.429, 10.578, 14.509], [2.395, 9.836, 20.059], [0.693, 9.592, 23.783], [7.694, 9.591, 23.781], [9.444, 0.241, 24.212], [2.52, 1.99, 20.418], [0.241, 10.665, 18.784], [1.303, 7.361, 15.683], [2.296, 0.902, 18.725], [5.953, 7.215, 20.543], [7.694, 0.562, 22.394], [0.514, 8.888, 20.216], [7.625, 8.656, 20.059], [9.443, 8.3, 24.15], [3.963, 8.496, 20.201], [3.344, 3.732, 18.467], [7.695, 4.345, 23.781], [6.109, 1.775, 20.556], [9.443, 5.494, 24.21], [5.427, 2.768, 12.052], [0.694, 4.343, 23.787], [5.421, 9.454, 17.311], [5.943, 3.054, 24.152], [5.937, 2.81, 18.398], [0.694, 0.56, 22.393], [0.696, 5.809, 22.394], [2.442, 3.053, 24.158], [9.446, 6.928, 22.681], [4.185, 8.339, 22.198], [5.76, 4.446, 20.257], [4.193, 5.812, 22.393], [4.385, 7.411, 18.442], [9.411, 2.096, 20.493], [8.517, 2.636, 15.191], [8.059, 4.866, 19.036], [7.679, 4.315, 12.663], [7.974, 4.262, 16.255], [7.586, 7.271, 18.272], [7.113, 1.137, 14.789], [9.344, 7.995, 16.083], [5.575, 5.096, 17.198], [4.354, 8.865, 14.16], [2.874, 1.654, 16.716], [4.26, 1.05, 18.843], [0.919, 4.823, 14.167], [3.047, 7.371, 11.162], [2.046, 2.362, 14.348], [4.083, 7.776, 15.771], [6.177, 9.258, 14.808], [8.358, -0.062, 15.714], [0.515, 2.473, 18.288], [5.531, 4.48, 13.241], [4.707, 3.316, 16.824], [7.488, 8.773, 16.521], [5.886, 3.709, 15.02], [8.603, 3.338, 11.285], [0.243, 7.977, 18.414]]}, "run_times": ["melt and quench of 2 cells with the learned potential PET-MAD, 64 runs (168 atoms): 2,238 to 5,325 s each on 4 vCPUs (AMD EPYC, Intel Xeon).", "r²SCAN relaxation, 127 runs (168 atoms): 553 to 5,381 s each on 16 vCPUs (AMD EPYC, Intel Xeon).", "HSE06 single point, 4 runs (168 atoms): 785 to 1,457 s each on 16 vCPUs (AMD EPYC, Intel Xeon)."]}